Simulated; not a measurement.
{"formula": "SrPd2Al9", "space_group": "I4_1/amd", "property": "surface energy and work function", "of": {"face": "(1 0 1)", "terminations": ["2 Al, with Pd at 0.37 Å beneath it as cut", "Sr, with 2 Al at 0.64 Å beneath it as cut"]}, "method": {"name": "r²SCAN on a slab", "program": "dft", "known_error": "In our r²SCAN tests, work functions were 0.2 eV too low on average and up to 0.7 (37 faces of 16 crystals), and five elements' mean surface energies within 21% of measurement; compounds' are untested."}, "notes": ["The surface stress is rough: in our test on one face of a metal, it went from 0.8 to 1.9 N/m with the mesh and the thickness.", "The cut breaks 22.9 Al–Al (2.65 to 2.99 Å), 20.0 Sr–Al (3.38 to 3.59 Å), 7.2 Pd–Al (2.67 to 2.84 Å) and 4.3 Sr–Pd (3.81 Å) bonds per nm², for the two new faces together.", "The slab's two sides differ, so its energy and stress are their means, and any pair of numbers is in the order of the terminations.", "The slab is bare and stoichiometric. A learned potential (PET-OMat) chose its cut and starting positions, from which r²SCAN relaxed it, with its middle held. A reconstruction may have been missed, and no other thickness was tried."], "values": {"mean_surface_energy_J_per_m2": 0.87, "work_function_eV": [4.19, 3.0], "mean_tensile_surface_stress_averaged_over_directions_N_per_m": 1.2, "outer_atoms_move_out_from_slab_middle_A": [{"Al": -0.03}, {"Sr": -0.13}]}, "structure": {"origin_choice": 2, "cell": {"a": 10.784, "c": 7.174}, "sites": [["Sr", "4a", 0, 0.75, 0.125], ["Pd", "8d", 0, 0, 0.5], ["Al", "4b", 0, 0.25, 0.375], ["Al", "32i", 0.1228, 0.0478, 0.1847]], "relaxed_in": "r²SCAN", "starting_structure": "a calculated one from the Alexandria database", "slab": {"atoms": 48, "thickness_A": 11.9, "surface_cell": {"a": 8.43, "b": 8.43, "gamma": 79.6}}}, "ground_state": {"method": "r²SCAN", "program": "dft", "energy_above_hull_meV_per_atom": 22, "magnetic_order": "none"}, "notes_on_the_results": {"notes": ["Another cut of this face gives 0.84 J/m², as the mean of its two sides.", "Another cut of this face gives 0.9 J/m²."]}, "run_times": {"this_property": ["The learned potential PET-OMat, first guess at the structure, which DFT may not use (24 atoms): 7 s on 4 vCPUs (Intel Xeon).", "The learned potential PET-OMat, screening and relaxations of candidate slabs, 5 runs: from 63 s (at most 112 atoms, 1 face) to 4.2 min (at most 112 atoms, 10 faces) on 16 vCPUs (Intel Xeon), summing to 11 min.", "r²SCAN relaxation in a fixed cell, 7 runs (cell with vacuum): from 47 s (48 atoms, 25 k-points, 6 steps) to 4.1 min (96 atoms, 15 k-points, 5 steps) on 16 vCPUs, summing to 14 min.", "r²SCAN single point, 12 runs: from 21 s (24 atoms, 539 k-points) to 4.0 min (96 atoms, 28 k-points, cell with vacuum) on 16 vCPUs, summing to 21 min.", "Together these used 12 vCPU-hours.", "These runs were for 7 cuts of its faces together."]}}